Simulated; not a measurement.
{"formula": "Sr2Au6Al3", "space_group": "R-3c", "property": "electric field gradients and quadrupole couplings", "method": {"name": "r²SCAN", "program": "dft", "known_error": "These runs use's own PAW data, which differ from the ground state's."}, "notes": ["The gradients are for atoms at rest. Vzz is the tensor's principal value of largest size. A coupling is the size of eQVzz/h, for the isotope's tabulated quadrupole moment Q (Stone, IAEA, INDC(NDS)-0833, 2021).", "Spin–orbit coupling is left out, which can move the gradients at and beside Au. In our tests it moved some heavy elements' by next to nothing, and Bi's in Bi₂Se₃ by over half."], "caution": "Some of these results are doubtful; see the notes after them.", "structure": {"cell": {"a": 8.477, "c": 21.828}, "sites": [["Sr", "12c", 0, 0, 0.089], ["Au", "36f", 0.0213, 0.3748, 0.3482], ["Al", "18e", 0.1925, 0, 0.25]], "relaxed_in": "r²SCAN", "starting_structure": "a guess, made by putting other elements into another crystal's structure, and relaxing or resizing it with learned potentials"}, "values": {"sites": {"Sr": {"Vzz_1e21_V_per_m2": 2.55, "asymmetry": 0.0, "isotope": "87Sr", "quadrupole_coupling_size_MHz": 18.8, "highest_NQR_line_MHz": 3.13}, "Au": {"Vzz_1e21_V_per_m2": 22.1, "asymmetry": 0.65, "Vzz_axis": "at 67° to its shortest bond (to Al)", "isotope": "197Au", "quadrupole_coupling_size_MHz": 293, "highest_NQR_line_MHz": 156}, "Al": {"Vzz_1e21_V_per_m2": -1.39, "asymmetry": 0.53, "isotope": "27Al", "quadrupole_coupling_size_MHz": 4.93, "highest_NQR_line_MHz": 1.41}}}, "ground_state": {"method": "r²SCAN", "program": "dft", "energy_above_hull_meV_per_atom": 0, "magnetic_order": "none"}, "notes_on_the_results": {"notes": ["By Löwdin's projections in the DFT code, Au's d orbitals hold 9.66 electrons, and dxy + dx²−y² − (dxz + dyz)/2 − dz² is −0.04, with z along the axis of Vzz. These counts move charge from anions to cations, so they compare only between sites with like neighbours, and to about 0.03 electron. A positive imbalance makes Vzz more positive, but uneven p orbitals, which aren't counted, often outweigh it.", "The gradient at Au is less sure than the known error says. Those of linear gold(I) were 11 to 38% too small, and those of square-planar gold(III) up to 1.9 mm/s off, most of all where the measured one is near zero.", "At Sr and Al, a coarser mesh of k-points may change the gradient by up to a quarter, or by 0.04 × 10²¹ V/m² where it is small."]}, "run_times": {"this_property": ["r²SCAN single point with electric field gradients (22 atoms, 432 k-points): 2.3 min on 4 vCPUs (Intel Xeon).", "r²SCAN single point with electric field gradients on a coarser k-mesh as a check (22 atoms, 6×6×6 k-mesh): 40 s on 4 vCPUs (Intel Xeon).", "r²SCAN single point (22 atoms, 6×6×6 k-mesh): 35 s on 16 vCPUs (Intel Xeon).", "Together these used 21 vCPU-minutes."]}}